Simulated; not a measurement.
{"formula": "La3CI5", "space_group": "P-1", "property": "effective masses", "method": {"name": "r²SCAN+rVV10 without spin–orbit coupling or phonons, as the bare bands' conductivity masses, averaged over each edge's carriers at 300 K", "program": "The DFT code and BoltzTraP2 26.3.1", "known_error": "These bands' gap is far from HSE06's, which our tests don't cover, and a light band's mass can then be off by a factor of two or more."}, "notes": ["A carrier's mass is the harmonic mean over directions.", "The distance to the next band is the least at one k-point, among the states within 0.1 eV of the edge.", "Coordinates of k are in the reciprocal axes of the conventional cell."], "caution": "Some of these results are doubtful; see the notes after them.", "values": {"electron_mass_mₑ": 1.5, "electron_masses_by_direction_mₑ": {"at 16° from the normal to the bc plane": 0.79, "at 7° from b": 1.7, "normal to the ab plane": 7.8}, "electron_density_of_states_mass_mₑ": 2.3, "effective_density_of_conduction_states_at_300_K_per_cm3": 8.9e+19, "conduction_bottom_at": "zone-boundary point k = (0.5, 0, −0.5)", "distance_to_the_next_conduction_band_eV": 0.49, "hole_mass_mₑ": 1.3, "hole_masses_by_direction_mₑ": {"at 13° from b": 0.56, "at 26° from [10−1]": 2.8, "at 13° from the normal to the bc plane": 4.9}, "hole_density_of_states_mass_mₑ": 1.8, "effective_density_of_valence_states_at_300_K_per_cm3": 5.8e+19, "valence_top_at": "zone-boundary point k = (0.5, −0.5, 0)", "distance_to_the_next_valence_band_eV": 1.2}, "structure": {"cell": {"a": 7.971, "b": 9.7, "c": 9.773, "alpha": 107.71, "beta": 97.35, "gamma": 105.31}, "sites": [["La", "2i", 0.0271, 0.2252, 0.4204], ["La", "2i", 0.1072, 0.5389, 0.2705], ["La", "2i", 0.3842, 0.641, 0.6865], ["C", "2i", 0.0882, 0.5312, 0.5419], ["I", "2i", 0.0921, 0.8743, 0.3134], ["I", "2i", 0.1783, 0.2213, 0.1307], ["I", "2i", 0.2665, 0.5874, 0.9712], ["I", "2i", 0.3604, 0.9731, 0.782], ["I", "2i", 0.4531, 0.3042, 0.5943]], "relaxed_in": "r²SCAN+rVV10", "starting_structure": "a calculated one from the Materials Project"}, "ground_state": {"method": "r²SCAN+rVV10", "program": "dft", "energy_above_hull_meV_per_atom": 2, "magnetic_order": "none"}, "notes_on_the_results": {"notes": ["The gap of these bands, 0.23 eV, is well under HSE06's with spin–orbit coupling, 0.54, so their edges may be other states than the real ones, or have other shapes.", "The remaining notes are on the crystal's structure and ground state.", "In r²SCAN+rVV10, a gap as narrow as this crystal's is often half the real one, or less."]}, "run_times": {"this_property": ["r²SCAN+rVV10 single point with band energies, 5 runs (18 atoms, 36 k-points): from 30 s (bands at 50 k-points) to 91 s (bands at 320 k-points) on 16 vCPUs (AMD EPYC), summing to 5.7 min.", "BoltzTraP2, band interpolation and Boltzmann transport (18 atoms, 2 bands, 568 irreducible k-points): 5 s on 4 vCPUs (AMD EPYC).", "Together these used 92 vCPU-minutes."]}}